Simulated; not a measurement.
{"formula": "LiH", "space_group": "Fm-3m", "property": "an insulator's gap by self-consistent GW, the same whatever the starting functional", "method": {"name": "QSGW, starting from the crystal as relaxed in r²SCAN", "program": "VASP 6.6.1; our DFT code", "as_run": ["QSGW, by VASP on top of our DFT code's G₀W₀, on the structure that r²SCAN relaxed in our DFT code, without spin–orbit coupling or phonons. Starting from HSE06, the levels and orbitals are iterated in both G and the screening."], "by_quantity": ["band gap, least direct gap: QSGW"], "in_general": "Quasiparticle self-consistent GW iterates the levels and orbitals until they reproduce themselves, so it doesn't depend on the starting functional. Its screening lacks the attraction between electrons and holes and is too weak, so its gaps were 0.55 eV wider than measured ones on average over 154 crystals (Großmann and colleagues, 2025). Spin–orbit coupling and phonons, which both narrow gaps, are left out. Our DFT code calculates the first step and VASP the further cycles. Our own scripts extrapolate the first step in plane waves and k-points, add the cycles' change, corrected for their coarse mesh, and interpolate onto denser bands."}, "notes": ["QSGW, by VASP on top of our DFT code's G₀W₀, on the structure that r²SCAN relaxed in our DFT code, without spin–orbit coupling or phonons. Starting from HSE06, the levels and orbitals are iterated in both G and the screening."], "values": {"band_gap_by_QSGW_in_eV": 6.39, "least_direct_gap_by_QSGW_in_eV": 6.39}, "structure": {"cell": {"a": 4.006}, "sites": [["Li", "4a", 0, 0, 0], ["H", "4b", 0.5, 0.5, 0.5]], "relaxed_in": "r²SCAN", "starting_structure": "a measured one, of the deuterated compound, from the Crystallography Open Database"}, "notes_on_the_results": {"notes": ["Band gap by QSGW: 6.39 eV, direct, at X.", "Between the two edge states HSE06 gives a gap of 3.97 eV, one step of GW from it gives 5.57 and QSGW gives 6.39."], "on_the_method": {"caveats": ["The numerical error is about ±0.15 eV, its largest part from the last cycles' scatter."], "uncertainty_of_the_calculation": {"band gap": "0.15 eV"}}}, "run_times": {"this_calculation": ["Our DFT code, G₀W₀@HSE06 quasiparticle energies with their ground state, 2 runs (2 atoms, 39 bands, 100 eV screening cutoff): 24 s (128 k-points) and 82 s (8×8×8 k-mesh) on 4 vCPUs (Intel Xeon).", "Our DFT code, G₀W₀@r²SCAN quasiparticle energies with their ground state, 4 runs (2 atoms, 3×3×3 k-mesh): from 1 s (39 bands, 100 eV screening cutoff) to 9 s (538 bands, 600 eV screening cutoff) on 4 vCPUs (Intel Xeon), summing to 15 s.", "Our DFT code, r²SCAN single point with band energies (2 atoms, 8×8×8 k-mesh, bands at 28 k-points): 1 s on 4 vCPUs (Intel Xeon)."]}}